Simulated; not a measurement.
{"formula": "GdYO2", "space_group": "R-3m", "property": "Bader charges", "method": {"name": "r²SCAN, with Bader's analysis of the density", "program": "our DFT code", "known_error": "In our tests on over 100 crystals, our DFT code's and VASP's mean charges of an element differed by 0.01 e in the median, and by about 0.3 e at most, in perchlorates, where our DFT code's match a calculation with all the electrons."}, "notes": ["A Bader charge is not an oxidation state: in a salt it's usually smaller, and in an alloy it also counts how the atoms share the space.", "Our own script averages the atoms' charges, and gives any maximum of the density on a bond between two like atoms of a non-metal or metalloid to those atoms.", "Electrons between the atoms, as in an electride, count as an atom's unless the density has a maximum there.", "The remaining notes are on the crystal's structure and ground state.", "A non-collinear magnetic order, of which none was calculated, may be lower.", "Without a U, r²SCAN can turn an insulating oxide or halide with moments into a metal.", "r²SCAN can choose the wrong magnetic order in a metal."], "caution": "The crystal's structure or ground state is in some doubt; see the notes after the results.", "values": {"mean_charges_e": {"Gd": 0.78, "Y": 2.19, "O": -1.49}, "mean_basin_volumes_Å3": {"Gd": 28.2, "Y": 13.1, "O": 15.8}}, "structure": {"cell": {"a": 3.586, "c": 19.66}, "sites": [["Gd", "3a", 0, 0, 0], ["Y", "3b", 0, 0, 0.5], ["O", "6c", 0, 0, 0.1136]], "relaxed_in": "r²SCAN", "starting_structure": "a calculated one from the Alexandria database"}, "ground_state": {"method": "r²SCAN", "program": "our DFT code", "energy_above_hull_meV_per_atom": 103, "magnetic_order": "antiferromagnetic"}, "notes_on_the_results": {"notes": ["The remaining notes are on the crystal's structure and ground state.", "In its magnetic order, a distortion strains the crystal by up to 0.3%, which is averaged out in the structure that is given."]}, "run_times": {"this_property": ["Our DFT code, r²SCAN single point with Bader charges (8 atoms, 588 k-points, spin-polarised): 38 s on 16 vCPUs (AMD EPYC)."]}}